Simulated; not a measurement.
{"formula": "Ca3Y3MgSe8", "space_group": "R-3m", "property": "electric field gradients and quadrupole couplings", "method": {"name": "r²SCAN+rVV10", "program": "dft", "known_error": "In our tests on 74 crystals, 83 quadrupole couplings of various elements lay typically 10% from the measured ones, and within 25% four times in five, though small ones can be far off."}, "notes": ["The gradients are for atoms at rest. Vzz is the tensor's principal value of largest size. A coupling is the size of eQVzz/h, for the isotope's tabulated quadrupole moment Q (Stone, IAEA, INDC(NDS)-0833, 2021). A site's number counts its element's sites in the structure's order."], "caution": "Some of these results are doubtful; see the notes after them.", "structure": {"cell": {"a": 8.12, "c": 20.27}, "sites": [["Ca", "9d", 0.5, 0, 0.5], ["Y", "9e", 0.5, 0, 0], ["Mg", "3a", 0, 0, 0], ["Se", "6c", 0, 0, 0.2515], ["Se", "18h", 0.1629, 0.8371, 0.0785]], "relaxed_in": "r²SCAN+rVV10", "starting_structure": "a calculated one from the Alexandria database"}, "values": {"sites": {"Ca": {"Vzz_1e21_V_per_m2": 0.66, "asymmetry": 0.72, "isotope": "43Ca", "quadrupole_coupling_size_MHz": 0.649, "highest_NQR_line_MHz": 0.131}, "Y": {"Vzz_1e21_V_per_m2": 2.45, "asymmetry": 0.43}, "Mg": {"Vzz_1e21_V_per_m2": -0.04}, "Se1": {"Vzz_1e21_V_per_m2": 0.53, "asymmetry": 0.0}, "Se2": {"Vzz_1e21_V_per_m2": -2.61, "asymmetry": 0.21}}}, "ground_state": {"method": "r²SCAN+rVV10", "program": "dft", "energy_above_hull_meV_per_atom": 31, "magnetic_order": "none"}, "notes_on_the_results": {"notes": ["At Ca, Y, Se1 and Se2, a coarser mesh of k-points may change the gradient by up to a quarter, or by 0.04 × 10²¹ V/m² where it is small.", "At Mg the asymmetry comes out as 0.00, with Vzz along c, and 25Mg's coupling and highest NQR line as 0.182 and 0.055 MHz. Only Vzz is given as a value, and it shows only that the gradient is near zero, since in a metal so small a one may be mostly the k-mesh's noise.", "The remaining notes are on the crystal's structure and ground state.", "The ground state's Fermi level lies about 0.5 eV above a gap of about 1.6 eV, with 1 electron between them for every 15 atoms."]}, "run_times": {"this_property": ["r²SCAN+rVV10 single point with electric field gradients, 2 runs (15 atoms): 10 s (6×6×6 k-mesh) and 25 s (8×8×8 k-mesh) on 16 vCPUs."]}}